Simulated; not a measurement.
{"formula": "Ag6Se2S", "space_group": "C2/c", "property": "band gap under pressure", "method": {"name": "r²SCAN, from cells of slightly less and more volume with the shape and atoms relaxed, at 0 K", "program": "dft", "known_error": "In our tests of r²SCAN on nine mostly stiff crystals without moments, the gap's dE/d ln V was on average 1.0 eV from the measured one and its dE/dP 7 meV per GPa, though a soft crystal's error per GPa can be many times that."}, "notes": ["The remaining notes are on the crystal's structure and ground state.", "r²SCAN puts Cu's and Ag's filled d levels too high, so such a compound's gap is typically 0.6 to 1.1 eV too narrow, and can close."], "caution": "Some of these results are doubtful; see the notes after them.", "values": {"gap_slope_with_pressure_meV_per_GPa": -156, "gap_slope_with_log_volume_eV": 3.39, "least_direct_gap_slope_with_log_volume_eV": 3.39, "hydrostatic_bulk_modulus_GPa": 21.7}, "structure": {"cell": {"a": 10.686, "b": 13.658, "c": 6.041, "beta": 101.99}, "sites": [["Ag", "8f", 0.1245, 0.0069, 0.4009], ["Ag", "8f", 0.1502, 0.3715, 0.5682], ["Ag", "8f", 0.1591, 0.3675, 0.0597], ["Se", "8f", 0.148, 0.1527, 0.1316], ["S", "4e", 0, 0.4352, 0.25]], "relaxed_in": "r²SCAN", "starting_structure": "a calculated one from the Alexandria database"}, "ground_state": {"method": "r²SCAN", "program": "dft", "energy_above_hull_meV_per_atom": 50, "band_gap_eV": 0.96, "magnetic_order": "none"}, "notes_on_the_results": {"notes": ["With 2% less and more volume (steps of 0.02 in ln V), and the shape and atoms relaxed, the pressure changes by +0.43 and −0.44 GPa, which is a bulk modulus of 21.7 GPa. Each 1% of volume changes a by 0.31%, b by 0.45% and c by 0.14%, and the angles too.", "The r²SCAN gap changes by −72 meV when squeezed and by +64 meV when stretched, so dE/d ln V is 3.39 eV and dE/dP is −156.3 meV per GPa.", "The gap stays direct, so the least direct gap has nearly the same slope.", "In this method a strain lowers the structure's energy, so it is mechanically unstable, and these results are for it with its symmetry kept."]}, "run_times": {"this_property": ["r²SCAN relaxation in a fixed cell, 9 runs (18 atoms, 96 k-points): from 40 s to 95 s (both of those: 4 steps) on 16 vCPUs (Intel Xeon), summing to 9.2 min.", "r²SCAN single point with band energies, 3 runs (18 atoms, bands at 34 k-points): from 10 s (75 k-points) to 21 s (24 k-points) on 16 vCPUs, summing to 52 s.", "Together these used 2.7 vCPU-hours."]}}